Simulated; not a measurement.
{"formula": "Cs3SnGe2Cl9", "space_group": "P-3m1", "property": "electric field gradients and quadrupole couplings", "method": {"name": "r²SCAN+rVV10", "program": "dft", "known_error": "In our tests on 74 crystals, 83 quadrupole couplings of various elements lay typically 10% from the measured ones, and within 25% four times in five, though small ones can be far off."}, "notes": ["The gradients are for atoms at rest. Vzz is the tensor's principal value of largest size. A coupling is the size of eQVzz/h, for the isotope's tabulated quadrupole moment Q (Stone, IAEA, INDC(NDS)-0833, 2021). A site's number counts its element's sites in the structure's order.", "Spin–orbit coupling is left out, which can move the gradients at and beside Sn. In our tests it moved some heavy elements' by next to nothing, and Bi's in Bi₂Se₃ by over half.", "The remaining notes are on the crystal's structure and ground state.", "With spin–orbit coupling a gap in r²SCAN+rVV10 is usually too narrow, so it needn't be nearer the real one than the gap without."], "caution": "The crystal's structure or ground state is in some doubt; see the notes after the results.", "structure": {"cell": {"a": 7.529, "c": 9.227}, "sites": [["Cs", "1a", 0, 0, 0], ["Cs", "2d", "1/3", "2/3", 0.3285], ["Sn", "1b", 0, 0, 0.5], ["Ge", "2d", "1/3", "2/3", 0.8398], ["Cl", "3e", 0.5, 0, 0], ["Cl", "6i", 0.1718, 0.8282, 0.6735]], "relaxed_in": "r²SCAN+rVV10", "starting_structure": "a calculated one from the Alexandria database"}, "values": {"sites": {"Cs1": {"Vzz_1e21_V_per_m2": 0.71, "asymmetry": 0.0, "isotope": "133Cs", "quadrupole_coupling_size_MHz": 0.059, "highest_NQR_line_MHz": 0.013}, "Cs2": {"Vzz_1e21_V_per_m2": -0.28, "asymmetry": 0.0, "isotope": "133Cs", "quadrupole_coupling_size_MHz": 0.024, "highest_NQR_line_MHz": 0.005}, "Sn": {"Vzz_1e21_V_per_m2": -0.165, "asymmetry": 0.0}, "Ge": {"Vzz_1e21_V_per_m2": -0.033, "asymmetry": 0.0, "isotope": "73Ge", "quadrupole_coupling_size_MHz": 0.157, "highest_NQR_line_MHz": 0.026}, "Cl1": {"Vzz_1e21_V_per_m2": 12.5, "asymmetry": 0.01, "Vzz_axis": "towards a neighbouring Ge", "isotope": "35Cl", "quadrupole_coupling_size_MHz": 24.7, "highest_NQR_line_MHz": 12.3}, "Cl2": {"Vzz_1e21_V_per_m2": 11.8, "asymmetry": 0.01, "Vzz_axis": "along its bonds to Ge and Sn", "isotope": "35Cl", "quadrupole_coupling_size_MHz": 23.3, "highest_NQR_line_MHz": 11.7}}}, "ground_state": {"method": "r²SCAN+rVV10", "program": "dft", "energy_above_hull_meV_per_atom": 43, "magnetic_order": "none"}, "notes_on_the_results": {"notes": ["By Löwdin's projections, Cl1's p orbital along the axis of Vzz holds 1.63 electrons, and the two across it 1.88 each on average; Cl2's p orbital along the axis of Vzz holds 1.65 electrons, and the two across it 1.88 each on average. These counts move charge from anions to cations, so they compare only between sites with like neighbours, and to about 0.03 electron. In our tests such counts followed large changes of a gradient, but not always those of about 10%.", "The remaining notes are on the crystal's structure and ground state.", "At its size, the gap in r²SCAN+rVV10 is typically 20 to 40% too narrow, by our tests, and can be under half the real one."]}, "run_times": {"this_property": ["r²SCAN+rVV10 single point with electric field gradients (15 atoms, 100 k-points): 17 s on 4 vCPUs (AMD EPYC).", "r²SCAN+rVV10 single point (15 atoms, 100 k-points): 21 s on 4 vCPUs (AMD EPYC).", "Together these used 2.5 vCPU-minutes."]}}